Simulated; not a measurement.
{"material": "amorphous Nb₅₁Zn₂₆Ti₂₃ oxide", "family": "optical oxide films and glasses", "design": {"base": "Nb", "second": "Zn", "second_percent": 26, "third": "Ti", "third_percent": 23, "fourth": null, "fourth_percent": 0}, "nominal_atomic_percent": {"Nb": 17.03, "O": 66.61, "Ti": 7.68, "Zn": 8.68}, "method": "One cell of this glass, which learned potentials quenched from the melt and DFT then relaxed. One cell's values scatter about the glass's. Springs kept the hot anions from pairing. So fast a quench leaves more disorder than a real glass has, and the composition may really crystallise or unmix. VASP then calculated the cells in r²SCAN+rVV10 at one k-point, without spin. A cell counts as relaxed if no force is over 0.15 eV/Å. A learned potential proposes how the ions follow a strain or a field, and directions in which it slides are pinned. That can leave one cell's modulus a fifth too high. The moduli are Voigt's averages, an upper bound. Neighbours are counted within 1.32 times the cation's usual distance to its three nearest anions, and their means are over the cations. The mean bond length averages each kind of bond's median. The formation energy is from the elements' crystals and molecules, whose runs had their own cutoff and k-meshes, with no correction. The electrons' responses are plain r²SCAN's. The spectrum is of independent electrons on a finer mesh, with the empty bands raised by HSE06's shift. Tauc's line is fitted where α is 30,000 to 200,000 per cm, and no gap is given where it ends well below the cells' lowest transitions. The index is at 633 nm, from ε∞ in a finite field, with that spectrum's dispersion.", "check_against_measurements": {"summary": "Against measurements on dense films and bulk glasses of oxides and oxynitrides, this method's mean error, and its root-mean-square error in a change, were: density 1% low and 5% (45 cases); Young's modulus 18% low and 21% (29 cases); index 1% high and 3% (34 cases); dielectric constant κ 3% low and 37% (76 cases); Tauc gap 13% low and 23% (31 cases, and 1 with no value). Over amorphous materials of all sorts, they were 1% high and 2% for 50 bond lengths, and 1% high and 13% for 53 coordination numbers. No formation energy or thermal conductivity was compared.", "properties": {"density": {"bar": "met", "least_change_taken_as_resolved": "12%"}, "Young's modulus": {"bar": "missed, with an error in a change of 21% (23% among films), against a bar of 11% and 64% for predicting no change", "least_change_taken_as_resolved": "26%"}, "refractive index": {"bar": "missed, with an error in a change of 4.1% among films, against a bar of 3.5% and 19% for predicting no change", "least_change_taken_as_resolved": "7%"}, "dielectric constant κ": {"bar": "missed, with an error in a change of 37% (45% among films), against a bar of 15% and 90% for predicting no change", "least_change_taken_as_resolved": "57%"}, "Tauc gap": {"bar": "missed, with an error in a change of 23%, against a bar of 9% and 39% for predicting no change", "least_change_taken_as_resolved": "26%"}, "mean bond length": {"bar": "missed, with an error in a change of 2.7% among films, against a bar of 2% and 22% for predicting no change", "least_change_taken_as_resolved": "4%"}, "mean coordination number": {"bar": "missed, with an error in a change of 13% (15% among films), against a bar of 10% and 69% for predicting no change", "least_change_taken_as_resolved": "17%"}}}, "atoms_in_the_cell": {"Nb": 16, "O": 64, "Ti": 8, "Zn": 8}, "density_g_per_cm3": 4.677, "youngs_modulus_gpa": 96.939, "mean_coordination": 5.531, "mean_bond_length_angstrom": 1.975, "formation_energy_ev_per_atom": -2.749, "bulk_modulus_gpa": 73.408, "shear_modulus_gpa": 37.87, "failures": [], "structure_from_the_learned_potential": {"cubic_cell_side_angstrom": 10.699, "positions_angstrom": {"Nb": [[4.102, 8.996, 1.599], [0.908, 8.812, 4.856], [10.5, 5.283, 9.85], [1.854, 5.099, 2.025], [0.431, 5.615, 5.207], [6.575, 4.77, 9.365], [4.454, 3.727, 3.292], [4.883, 8.0, 8.847], [8.274, 1.223, 6.819], [8.472, 7.807, 3.906], [9.529, 0.322, 3.474], [5.043, 2.846, 6.709], [2.74, 0.062, 9.787], [2.298, 5.308, 7.792], [8.546, 2.347, 0.681], [5.887, 0.988, 9.659]], "O": [[0.64, 4.628, 3.629], [0.254, 4.941, 1.004], [7.691, 8.864, 0.039], [2.968, 3.727, 1.439], [2.878, 10.012, 7.938], [2.615, 6.461, 1.134], [0.739, 10.121, 3.485], [0.829, 6.497, 8.737], [5.099, 2.281, 8.561], [0.834, 9.983, 9.375], [1.72, 1.245, 0.582], [8.994, 9.085, 2.466], [7.616, 0.397, 3.189], [9.077, 1.353, 5.074], [8.389, 3.437, 2.168], [10.644, 1.89, 3.275], [9.008, 8.127, 8.377], [3.939, 1.452, 6.237], [6.45, 7.01, 8.736], [2.871, 2.409, 3.508], [9.279, 0.696, 1.341], [4.879, 4.9, 9.891], [5.47, 4.954, 2.202], [7.261, 0.65, 8.545], [4.863, 10.043, 9.504], [3.954, 7.837, 2.96], [3.662, 4.212, 7.286], [8.518, 6.231, 3.039], [2.696, 9.311, 0.257], [5.129, 2.129, 2.498], [2.202, 6.342, 6.06], [9.885, 3.076, 10.309], [7.52, 9.887, 6.429], [4.993, 8.995, 7.15], [5.818, 9.774, 1.796], [3.511, 6.877, 8.42], [0.491, 8.861, 6.826], [7.798, 7.579, 5.864], [4.078, 1.267, 0.062], [6.572, 4.362, 7.521], [3.19, 5.281, 3.652], [8.999, 2.676, 7.562], [1.344, 7.212, 3.876], [5.193, 3.802, 4.955], [5.136, 10.167, 4.971], [8.871, 5.273, 8.841], [2.846, 8.812, 5.213], [9.88, 7.013, 10.589], [6.742, 8.386, 3.803], [7.356, 5.892, 0.153], [0.822, 4.548, 6.765], [1.721, 1.409, 8.551], [3.413, 10.632, 2.432], [6.602, 1.935, 6.185], [4.826, 7.791, 0.132], [7.018, 0.951, 0.54], [7.13, 3.122, 10.198], [1.688, 0.219, 5.824], [10.111, 7.255, 5.327], [9.383, 4.67, 5.307], [1.49, 4.282, 9.326], [9.729, 0.01, 7.417], [4.989, 7.1, 5.39], [9.557, 9.489, 4.843]], "Ti": [[3.654, 10.257, 6.204], [6.194, 8.674, 5.642], [0.875, 0.003, 7.594], [7.652, 10.034, 1.453], [3.442, 6.982, 4.625], [3.14, 1.607, 1.709], [8.201, 7.363, 9.918], [9.072, 8.831, 6.711]], "Zn": [[0.27, 8.247, 9.132], [1.543, 1.33, 4.275], [8.509, 4.462, 6.983], [1.016, 2.496, 9.956], [7.369, 5.181, 1.98], [5.663, 0.504, 3.446], [9.603, 3.442, 3.816], [4.482, 5.917, 0.785]]}}, "structure_relaxed_by_dft": {"cubic_cell_side_angstrom": 10.665, "positions_angstrom": {"Nb": [[4.068, 9.022, 1.613], [0.928, 8.788, 4.832], [10.46, 5.251, 9.875], [1.85, 5.066, 2.047], [0.398, 5.599, 5.199], [6.493, 4.712, 9.344], [4.491, 3.72, 3.264], [4.869, 8.009, 8.827], [8.218, 1.211, 6.717], [8.497, 7.774, 3.874], [9.572, 0.317, 3.408], [4.981, 2.868, 6.697], [2.747, 0.066, 9.719], [2.257, 5.358, 7.805], [8.512, 2.323, 0.708], [5.909, 1.026, 9.641]], "O": [[0.662, 4.57, 3.662], [0.219, 4.907, 1.049], [7.608, 8.803, 0.033], [2.993, 3.723, 1.393], [2.854, 9.922, 7.911], [2.55, 6.441, 1.129], [0.778, 10.047, 3.416], [0.881, 6.527, 8.86], [5.15, 2.356, 8.544], [0.782, 9.999, 9.348], [1.704, 1.269, 0.539], [9.027, 9.022, 2.415], [7.627, 0.349, 3.175], [9.058, 1.435, 4.982], [8.356, 3.394, 2.205], [0.035, 1.863, 3.223], [9.0, 8.107, 8.369], [3.896, 1.437, 6.257], [6.411, 6.973, 8.713], [2.898, 2.449, 3.474], [9.294, 0.664, 1.338], [4.796, 4.89, 9.859], [5.465, 4.979, 2.182], [7.212, 0.64, 8.48], [4.835, 10.045, 9.471], [3.938, 7.833, 2.959], [3.575, 4.184, 7.295], [8.557, 6.202, 3.004], [2.655, 9.306, 0.24], [5.177, 2.136, 2.466], [2.206, 6.245, 6.01], [9.826, 3.064, 10.286], [7.513, 9.854, 6.36], [5.022, 8.986, 7.121], [5.788, 9.755, 1.804], [3.496, 6.894, 8.372], [0.508, 8.814, 6.797], [7.784, 7.544, 5.845], [4.066, 1.306, 0.02], [6.531, 4.387, 7.486], [3.202, 5.267, 3.607], [8.91, 2.647, 7.531], [1.328, 7.168, 3.858], [5.17, 3.819, 4.954], [5.114, 10.123, 4.93], [8.827, 5.258, 8.85], [2.855, 8.717, 5.247], [9.809, 6.996, 10.611], [6.761, 8.347, 3.762], [7.297, 5.832, 0.147], [0.672, 4.654, 6.856], [1.743, 1.397, 8.452], [3.378, 10.655, 2.404], [6.536, 1.92, 6.134], [4.778, 7.801, 0.136], [7.055, 0.889, 0.535], [7.053, 3.064, 10.227], [1.687, 0.159, 5.755], [10.072, 7.264, 5.316], [9.316, 4.67, 5.289], [1.443, 4.256, 9.304], [9.693, 0.009, 7.339], [5.011, 7.044, 5.363], [9.551, 9.483, 4.806]], "Ti": [[3.673, 10.196, 6.176], [6.201, 8.614, 5.608], [0.865, 10.625, 7.552], [7.641, 9.956, 1.476], [3.458, 6.932, 4.597], [3.115, 1.676, 1.632], [8.134, 7.315, 9.869], [9.08, 8.778, 6.693]], "Zn": [[0.244, 8.243, 9.382], [1.63, 1.311, 4.24], [8.492, 4.471, 6.996], [0.945, 2.444, 9.827], [7.373, 5.156, 1.981], [5.688, 0.54, 3.454], [9.55, 3.339, 3.887], [4.451, 5.946, 0.792]]}}, "run_times": ["melt and quench on the learned potential PET-MAD-S 1.6 (with VASP's single points, to correct its pressure), 6 runs (96 to 102 atoms): 4,093 to 4,752 s each on 4 vCPUs (Intel Xeon).", "r²SCAN+rVV10 relaxation in VASP, 6 runs (96 to 102 atoms): 747 to 12,397 s each on 16 vCPUs (AMD EPYC, Intel Xeon).", "r²SCAN response to a field in VASP, 3 runs (96 to 102 atoms): 1,366 to 3,335 s each on 16 vCPUs (AMD EPYC, Intel Xeon).", "r²SCAN response to a field in VASP (again, by damped steps, as the Born charges had missed their sum rule), 2 runs (96 to 102 atoms): 2,680 to 4,712 s each on 16 vCPUs (Intel Xeon).", "r²SCAN+rVV10 force constants in VASP, 3 runs (96 to 102 atoms): 1,587 to 1,990 s each on 16 vCPUs (Intel Xeon).", "r²SCAN+rVV10 elastic constants in VASP, 5 runs (96 to 102 atoms): 1,720 to 3,440 s each on 16 vCPUs (AMD EPYC, Intel Xeon).", "HSE06 levels in VASP, 3 runs (96 to 102 atoms): 224 to 363 s each on 16 vCPUs (AMD EPYC, Intel Xeon).", "r²SCAN optical spectrum in VASP, 3 runs (96 to 102 atoms): 752 to 1,202 s each on 16 vCPUs (AMD EPYC, Intel Xeon)."]}